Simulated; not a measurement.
{"formula": "Ba3YB24", "space_group": "P4/mmm", "property": "relaxed structure and formation energy", "method": {"name": "r²SCAN", "program": "dft", "known_error": "On alloys and other crystals with few anions or none in our tests, it missed measured formation enthalpies by 0.05 eV per atom and volumes by 1.5% on average. Its competing phases and elements may have used any of our builds. Put on one zero, their energies agreed within 0.13 meV per atom in nine of ten, but about one magnetic run in fifty ended in another state."}, "notes": ["A learned potential took the relaxation's first steps, and DFT finished it. No distortion of lower symmetry was looked for, except any that an order of spins or orbitals brings, so the crystal may be unstable against one.", "The hull is built from a list of measured and predicted phases of these elements, in the same method. Most of those were relaxed by a learned potential and then loosely by DFT, which in a few left the potential's cell as it was.", "In our tests the cohesive energies of 22 transition metals missed by 0.4 eV per atom on average, and a compound carries its elements' errors in proportion.", "The states at the Fermi level are averaged over about 0.1 eV.", "A label such as Ba1 counts that element's sites, in the structure's order.", "Our list of phases has no other structure of this formula, so none was compared."], "values": {"formation_energy_eV_per_atom": -0.497, "energy_above_hull_meV_per_atom": 0, "cohesive_energy_eV_per_atom": 6.17, "band_gap_eV": 0.0, "states_at_fermi_level_per_eV_per_atom": 0.05, "unenhanced_sommerfeld_coefficient_mJ_per_K2_per_mol_of_atoms": 0.11, "density_g_per_cm3": 4.2, "volume_Å3_per_atom": 10.73, "magnetic_order": "none", "dimensions_of_bonding": 3, "is_polar": false, "nearest_neighbours_Å": {"B–B": 1.63, "Y–B": 3.05, "Ba–B": 3.1}, "neighbours": {"Ba1 and Ba2": "24 B at 3.10 to 3.14 Å", "Y": "24 B (16 at 3.05 and 8 at 3.09 Å)", "B1, B2, B3 and B6": "5 B at 1.72 to 1.78 Å and 4 Ba at 3.10 to 3.12 Å", "B4": "5 B (1 at 1.63 and 4 at 1.75 Å) and 4 Y at 3.09 Å", "B5": "5 B (1 at 1.71, 1 at 1.75 and 3 at 1.78 Å), 2 Y at 3.05 Å and 2 Ba at 3.14 Å"}, "lowest_mixture_of_other_formulas": [{"formula": "BaB6", "space_group": "Pm-3m", "share_of_atoms": 0.5, "formation_energy_eV_per_atom": -0.503, "structure_is_from": "the Materials Project"}, {"formula": "BaYB12", "space_group": "P4/mmm", "share_of_atoms": 0.5, "formation_energy_eV_per_atom": -0.492, "structure_is_by_analogy": true}], "energy_above_that_mixture_meV_per_atom": 0}, "structure": {"cell": {"a": 4.217, "c": 16.887}, "sites": [["Ba", "1a", 0, 0, 0], ["Ba", "2g", 0, 0, 0.2514], ["Y", "1b", 0, 0, 0.5], ["B", "2h", 0.5, 0.5, 0.0521], ["B", "2h", 0.5, 0.5, 0.2008], ["B", "2h", 0.5, 0.5, 0.3045], ["B", "2h", 0.5, 0.5, 0.4517], ["B", "8t", 0.2023, 0.5, 0.3795], ["B", "8t", 0.2044, 0.5, 0.1264]], "relaxed_in": "r²SCAN", "before_relaxation": {"source": "a guess, made by putting other elements into another crystal's structure, and relaxing or resizing it with learned potentials", "space_group": "P4/mmm", "cell": {"a": 4.22, "c": 16.903}, "sites": [["Ba", "1a", 0, 0, 0], ["Ba", "2g", 0, 0, 0.2503], ["Y", "1b", 0, 0, 0.5], ["B", "2h", 0.5, 0.5, 0.0521], ["B", "2h", 0.5, 0.5, 0.201], ["B", "2h", 0.5, 0.5, 0.3057], ["B", "2h", 0.5, 0.5, 0.4521], ["B", "8t", 0.2025, 0.5, 0.3806], ["B", "8t", 0.2046, 0.5, 0.1265]]}}, "notes_on_the_results": {"notes": ["The formation energy is relative to bcc Ba, hcp Y (ferromagnetic in r²SCAN, unlike the real metal; the moments lower that metal by about 40 meV per Y atom) and α-rhombohedral B.", "The relaxed crystal is itself among the listed phases, one built by analogy with a form of Ba₃SmB₂₄.", "No moments survive from a start with parallel spins."]}, "run_times": {"relaxation_and_ground_state": ["The learned potential PET-MAD, first guess at the structure, which DFT may not use (28 atoms): 13 s on 4 vCPUs (Intel Xeon).", "r²SCAN single point, 2 runs (28 atoms): 14 s (144 k-points, light settings) and 16 s (32 k-points, spin-polarised) on 4 vCPUs (AMD EPYC).", "r²SCAN single point, 2 runs (28 atoms): 8 s (288 k-points) and 10 s (144 k-points, spin-polarised, light settings) on 16 vCPUs (AMD EPYC).", "r²SCAN relaxation (28 atoms, 243 k-points, 5 steps): 12 s on 16 vCPUs (AMD EPYC).", "r²SCAN single point with band energies (28 atoms, 196 k-points, bands at 100 k-points): 8 s on 16 vCPUs (AMD EPYC).", "Together these used 13 vCPU-minutes."]}}